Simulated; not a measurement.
{"formula": "KNiBr3", "space_group": "P6_3/mmc", "property": "relaxed structure and formation energy", "method": {"name": "r²SCAN+U+rVV10 (U = 2.4 eV on Ni)", "program": "dft", "known_error": "On oxides and halides with a U in our tests, it missed measured formation enthalpies by 0.03 eV per atom and volumes by 2% on average. Its competing phases and elements may have used any of our builds. Put on one zero, their energies agreed within 0.13 meV per atom in nine of ten, but about one magnetic run in fifty ended in another state."}, "notes": ["A learned potential took the relaxation's first steps, and DFT finished it. No distortion of lower symmetry was looked for, except any that an order of spins or orbitals brings, so the crystal may be unstable against one.", "The hull is built from a list of measured and predicted phases of these elements, in the same method. Most of those were relaxed by a learned potential and then loosely by DFT, which in a few left the potential's cell as it was.", "The energies of the metals with a U, and of O₂, F₂ and Cl₂, each have a shift that is fitted to measured formation enthalpies.", "The formation energy is relative to bcc K, Ni's fitted energy and solid Br₂.", "Its gap is called direct or indirect in the zone of the magnetic cell, which is twice as large as the crystal's primitive cell and folds its bands.", "In our tests on five chlorides and bromides, the gap in r²SCAN with a U was up to 1.5 eV too narrow.", "r²SCAN+U+rVV10 can choose the wrong magnetic order, or give one to a crystal that really has none."], "structure": {"cell": {"a": 7.192, "c": 6.164}, "sites": [["K", "2c", "1/3", "2/3", 0.25], ["Ni", "2a", 0, 0, 0], ["Br", "6h", 0.8367, 0.6734, 0.25]], "relaxed_in": "r²SCAN+U+rVV10 (U = 2.4 eV on Ni)", "before_relaxation": {"source": "a calculated one from the Alexandria database", "space_group": "P6_3/mmc", "cell": {"a": 7.328, "c": 6.275}, "sites": [["K", "2c", "1/3", "2/3", 0.25], ["Ni", "2a", 0, 0, 0], ["Br", "6h", 0.841, 0.682, 0.25]]}}, "values": {"formation_energy_eV_per_atom": -1.172, "energy_above_hull_meV_per_atom": 19, "band_gap_eV": 2.64, "gap_is_direct": false, "least_direct_gap_eV": 2.66, "density_g_per_cm3": 4.06, "volume_Å3_per_atom": 27.61, "magnetic_order": "antiferromagnetic", "kind_of_order_is_decided_in_this_method": true, "net_moment_μB_per_formula_unit": 0.0, "dimensions_of_bonding": 3, "is_polar": false, "nearest_neighbours_Å": {"Ni–Br": 2.55, "K–Br": 3.6}, "neighbours": {"K": "12 Br (6 at 3.60 and 6 at 3.74 Å) [KBr₁₂ anticuboctahedron]", "Ni": "6 Br at 2.55 Å [NiBr₆ octahedron]", "Br": "2 Ni at 2.55 Å (74° apart) and 4 K (2 at 3.60 and 2 at 3.74 Å)"}, "shortest_distances_of_other_pairs_Å": {"Ni–Ni": 3.08}, "lowest_mixture_of_other_formulas": [{"formula": "NiBr2", "space_group": "R-3m", "share_of_atoms": 0.6, "formation_energy_eV_per_atom": -0.666, "structure_is_from": "the Materials Project"}, {"formula": "KBr", "space_group": "Fm-3m", "share_of_atoms": 0.4, "formation_energy_eV_per_atom": -1.979, "structure_is_from": "the Materials Project"}], "energy_above_that_mixture_meV_per_atom": 19}, "notes_on_the_results": {"notes": ["Through its 6 Br, Ni shares faces with 2 Ni. That count leaves out K.", "Another structure of this formula, one built by analogy with a form of KMnBr₃, in space group Pnma, lies 15 meV per atom below the crystal. That structure has a formation energy of −1.187 eV per atom and 26.0 Å³ per atom, and is listed with 20 atoms in its primitive cell. On its own mesh of k-points, that structure's gap is 2.5 eV in r²SCAN+U+rVV10 (a full calculation may find another magnetic order, and a gap that differs by about 1 eV).", "The relaxed crystal is itself among the listed phases, one built by analogy with a form of RbNiBr₃.", "Occupations of the d shells' natural orbitals, out of 1 for each spin, with U = 2.4 eV on Ni: Ni, majority 1.00 × 5 and minority 1.00 × 3, 0.20 × 2."]}, "run_times": {"relaxation_and_ground_state": ["The learned potential PET-OMat, first guess at the structure, which DFT may not use (10 atoms): 11 s on 4 vCPUs (AMD EPYC).", "r²SCAN+U+rVV10 single point, 8 runs: from 6 s (10 atoms, 36 k-points, light settings) to 31 s (10 atoms, 6×6×6 k-mesh, spin-polarised) on 4 vCPUs (Intel Xeon), summing to 1.9 min.", "r²SCAN+U+rVV10 single point, 4 runs (20 atoms, spin-polarised): from 8 s to 23 s (both of those: 32 k-points, light settings) on 16 vCPUs (Intel Xeon), summing to 64 s.", "r²SCAN+U+rVV10 relaxation (10 atoms, 4×4×4 k-mesh, spin-polarised, 6 steps): 15 s on 16 vCPUs (Intel Xeon).", "r²SCAN+U+rVV10 single point with band energies, 2 runs (20 atoms, 108 k-points, spin-polarised): 33 s (bands at 37 k-points) and 68 s (bands at 59 k-points) on 16 vCPUs (Intel Xeon).", "Together these used 56 vCPU-minutes."]}}